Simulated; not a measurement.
{"formula": "La2MgZnTe5", "space_group": "Cmc2_1", "property": "point defect", "of": {"defect": "Te vacancy", "site": ["Te", "4a", 0, 0.2861, 0.0231]}, "method": {"name": "r²SCAN+rVV10 supercell at one k-point, searched from several starting structures in PBEsol, corrected for its size, and set against HSE06's band edges", "program": "VASP 6.6.1, with our DFT code for the band edges and the permittivity, and pydefect 0.10.1 for the correction", "known_error": "Seven anion vacancies' levels were 0.6 eV from measured ones on average; formation energies were 0.5 eV off for Schottky and Frenkel pairs, nearly all in halides, and a like calculation of neutral oxygen vacancies was 0.8 eV off."}, "notes": ["Charges from +2 to 0 were calculated, in a supercell of 54 atoms whose images lie 11.5 Å apart. There, at one mean-value k-point, away from Γ, VASP relaxed nine defect structures with PBEsol, and then, with r²SCAN+rVV10, the best at each charge that the defect held. A relaxation stops, often at its first step in the second functional, once it is predicted to gain under 4 meV more in the first or 8 meV in the second, and that gain is counted. One that runs out of steps may have up to 50 meV left. The size correction (after Kumagai and Oba) uses a static permittivity of 19 to 20 by axis. Of three sites it is on the one that is lowest at a charge of +2, by 0.06 and 0.64 eV in PBEsol. Its other charges were started only there, and on another site its levels may differ. Of the five sites that Te has, only three were calculated.", "Only the nearest neighbours are listed, so longer bonds may be left out.", "The remaining notes are on the crystal's structure and ground state.", "Without spin–orbit coupling, a narrow gap in r²SCAN+rVV10 of a compound of Sb, Te, Hg or Tl can be too wide as well as too narrow.", "With spin–orbit coupling a gap in r²SCAN+rVV10 is usually too narrow, so it needn't be nearer the real one than the gap without."], "caution": "Some of these results are doubtful; see the notes after them.", "structure": {"cell": {"a": 4.366, "b": 19.011, "c": 12.95}, "sites": [["La", "4a", 0, 0.1132, 0], ["La", "4a", 0, 0.1307, 0.3839], ["Mg", "4a", 0, 0.2025, 0.6738], ["Zn", "4a", 0, 0.4367, 0.2318], ["Te", "4a", 0, 0.0468, 0.6246], ["Te", "4a", 0, 0.2861, 0.0231], ["Te", "4a", 0, 0.3103, 0.3335], ["Te", "4a", 0, 0.3544, 0.688], ["Te", "4a", 0, 0.4977, 0.9078]], "relaxed_in": "r²SCAN+rVV10", "starting_structure": "a calculated one from the Alexandria database"}, "values": {"host_band_gap_eV": 1.37, "stable_charges": [2, 1, 0], "further_charges_may_be_stable": true, "transition_levels": [{"charges": "+2/+1", "above_valence_band_eV": 1.03, "below_conduction_band_eV": 0.34}, {"charges": "+1/0", "above_valence_band_eV": 1.32, "below_conduction_band_eV": 0.05}], "formation_energy_with_fermi_level_at_valence_band_top_eV": {"+2": 0.13, "+1": 1.16, "0": 2.48}, "formation_energy_with_fermi_level_in_mid_gap_eV": 1.51, "growth_for_these_energies": {"favours_the_defect": "most", "chemical_potentials_from_elements_at_0_K_eV": {"Te": -1.04}, "in_equilibrium_with": ["the phases into which the crystal would decompose, in its place", "solid La₂Te₃ (structure by analogy)", "solid ZnTe from the Materials Project", "solid LaZn₁₃ from the Materials Project"]}, "opposite_growth": {"chemical_potentials_from_elements_at_0_K_eV": {"Te": -0.46}, "in_equilibrium_with": ["the phases into which the crystal would decompose, in its place", "solid La₂Te₃ (structure by analogy)", "solid La₆Te₁₁ from our own calculations"], "adds_to_formation_energy_eV": 0.58}, "unpaired_electrons": {"+2": 0, "+1": 1, "0": 0}, "capture_of_a_carrier": {"charge_before": 1, "captures": "hole", "zero_phonon_line_eV": 1.03, "relaxation_energy_eV": 0.3, "mean_phonon_energy_meV": 16, "huang_rhys_factor": 18.6, "classical_barrier_to_nonradiative_capture_eV": 0.44, "emission_peak_if_radiative_eV": 0.73, "emission_width_at_300_K_eV": 0.3}}, "ground_state": {"method": "r²SCAN+rVV10", "program": "our DFT code", "energy_above_hull_meV_per_atom": 21, "magnetic_order": "none"}, "notes_on_the_results": {"notes": ["Aligned by the mean electrostatic potential, HSE06's valence-band top lies 0.24 eV below r²SCAN+rVV10's, and its conduction-band bottom 0.07 eV above r²SCAN+rVV10's, whose gap is 1.06 eV with the supercell's settings. These values leave out spin–orbit coupling, which narrows the ground state's gap by 0.20 eV. Unless it is said below, a deep level stays put while those edges move, so its depth changes by that edge's shift.", "At a charge of +2, its 2 nearest Mg (at first 2.94 Å away) move about 0.3 Å outwards, and its 3 nearest La (at first 3.24 to 3.30 Å away) move about 0.15 Å outwards. At a charge of +1, with one unpaired electron and 63% of the atoms' spin on two La, its 2 nearest Mg (at first 2.94 Å away) move about 0.2 Å outwards, and its 3 nearest La (at first 3.24 to 3.30 Å away) move about 0.05 Å outwards. At a charge of 0, one Mg atom nearby moves 1.2 Å towards the site, and then has 4 Te at 2.97 to 3.24 Å, 1 Zn at 3.46 Å and 1 La at 3.52 Å.", "These energies put the crystal 21 meV per atom above its competing phases of other formulas, which is within the functional's error, so it is taken as level with them, which narrows the chemical potentials' range or fixes them.", "At a charge of +1 the defect can capture a hole from the valence-band top, which frees 1.03 eV. The atoms then move, by 3.3 amu^½ Å in mass-weighted distance, and give 0.30 eV to phonons, so the emission peaks at 0.73 eV. Of that relaxation, 0.09 eV is the correction for the cell's size, mostly for the ions' polarisation beyond it. The motion and its forces are only those within the cell. By the forces that set off that motion, the phonons' mean energy is 16 meV, and so the Huang–Rhys factor is 19. That makes the band 0.17 eV wide at half its height in the cold, and 0.30 eV at 300 K. The two states' parabolas cross 0.44 eV up, which is the classical barrier to capture without light. Any error in HSE06's gap passes into these energies. Stiff modes rule the phonons' mean energy, so the Huang–Rhys factor is a lower bound. In our tests in GaN, this method's emission peaks were 0.15 to 0.9 eV too low.", "Much of the conduction-band bottom lies on La, whose 4f levels r²SCAN+rVV10 misplaces, so the defect's levels are less sure than usual. No run was made at a negative charge, since the search stops where PBEsol shows no level of the defect's own for more electrons, so such a state isn't ruled out.", "A separate search, for the crystal's doping limits, found this defect lower, with a formation energy at the valence-band top of 3.22 eV at a charge of −1 and 4.95 eV at −2, though perhaps on another site. So a stable charge or a level may be missing or wrong here."]}, "run_times": {"this_property": ["Our DFT code, r²SCAN single point, 2 runs (18 atoms): 21 s (20 k-points) and 51 s (80 k-points) on 4 vCPUs (AMD EPYC).", "Our DFT code, r²SCAN single point with band energies (18 atoms, 20 k-points, bands at 48 k-points): 22 s on 16 vCPUs (AMD EPYC).", "Our DFT code, r²SCAN single point with band energies, 2 runs (18 atoms): 28 s (60 k-points, bands at 4 k-points) and 34 s (20 k-points, bands at 16 k-points) on 4 vCPUs (AMD EPYC).", "Our DFT code, HSE06 single point with band energies (18 atoms, 48 k-points, bands at 1 k-point): 13 min on 32 vCPUs (AMD EPYC).", "Our DFT code, r²SCAN DFPT Γ-point phonons, permittivity and Born charges with their ground state (18 atoms, 81 k-points, further k-points of its own for the field's response): 5.0 min on 16 vCPUs (AMD EPYC).", "pydefect, finite-size charge corrections, 11 runs: 2 s each on 4 vCPUs, summing to 22 s.", "Its runs, timed or not, include those on the perfect crystal, and any on an element, but not those behind its hull of competing phases."]}}